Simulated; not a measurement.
{"material": "amorphous Hf oxynitride with 48% N", "nominal_atomic_percent": {"Hf": 38.27, "N": 29.63, "O": 32.1}, "how_its_cells_were_made": "The learned potential PET-MAD-S 1.6 cooled 6 melts of about 102 atoms (starting temperature 4400 to 4500 K) at 97 to 300 K/ps, with its pressure corrected to DFT's, to 45% of their starting temperature, and then to 300 K in a few ps. VASP, in r²SCAN+rVV10 without spin, then relaxed each glass's atoms and volume at 0 K. Springs kept the hot anions from pairing. So fast a quench leaves more disorder than a real glass has, and the composition may really crystallise or unmix.", "cell": "Number 5 of 6. One cell's values scatter about the glass's.", "atoms_in_the_cell": {"Hf": 39, "N": 30, "O": 33}, "structure": {"method": "A learned potential's quench, last relaxed in r²SCAN+rVV10 by our DFT code.", "cubic_cell_side_angstrom": 10.884, "positions_angstrom": {"Hf": [[1.01, 1.76, 1.09], [8.19, 2.4, 8.7], [10.66, 10.64, 3.29], [7.82, 10.62, 0.59], [3.33, 10.19, 4.18], [3.7, 7.35, 3.14], [2.33, 5.34, 8.29], [9.11, 5.35, 8.76], [8.48, 1.16, 6.0], [4.64, 8.52, 6.53], [9.75, 3.35, 3.39], [7.35, 4.56, 5.82], [6.76, 2.75, 0.61], [1.28, 5.34, 0.52], [3.63, 7.95, 9.52], [6.57, 7.37, 0.83], [5.11, 1.41, 6.02], [1.49, 7.55, 6.12], [10.77, 10.1, 7.01], [1.38, 1.95, 5.6], [10.88, 4.78, 6.35], [3.68, 2.74, 9.35], [0.31, 7.85, 9.13], [7.75, 8.34, 8.35], [4.58, 0.02, 1.45], [6.96, 9.99, 3.35], [4.13, 4.69, 5.8], [0.36, 2.1, 8.68], [6.73, 7.32, 4.71], [6.01, 5.01, 2.88], [6.09, 5.1, 9.5], [5.87, 0.29, 8.93], [2.82, 10.69, 8.6], [8.68, 5.08, 0.97], [6.79, 2.17, 3.56], [1.48, 8.72, 1.23], [1.61, 5.16, 3.71], [9.61, 7.15, 3.32], [3.6, 2.71, 3.08]], "N": [[6.66, 0.94, 1.83], [3.1, 8.12, 4.99], [7.64, 6.67, 9.46], [0.53, 3.56, 4.68], [10.51, 1.72, 2.59], [3.74, 4.97, 3.62], [6.83, 1.42, 7.38], [4.2, 1.34, 7.94], [2.14, 5.45, 5.92], [6.54, 5.25, 0.89], [0.37, 6.18, 7.83], [5.71, 3.33, 4.98], [4.6, 0.83, 3.54], [4.17, 4.37, 8.06], [2.04, 6.7, 10.02], [5.71, 7.02, 2.74], [7.97, 3.46, 2.24], [1.53, 9.03, 7.94], [7.0, 0.51, 4.8], [9.65, 8.71, 8.02], [3.4, 9.26, 2.33], [8.48, 2.91, 5.01], [7.85, 5.7, 4.05], [5.66, 6.02, 5.85], [7.42, 1.28, 10.16], [6.25, 9.42, 1.34], [8.06, 3.97, 10.17], [1.96, 6.67, 2.09], [9.66, 1.01, 7.88], [4.64, 9.46, 8.43]], "O": [[10.82, 8.57, 0.02], [8.83, 10.34, 2.35], [0.03, 8.59, 2.78], [3.43, 7.13, 7.63], [7.19, 4.27, 7.91], [6.7, 8.37, 6.65], [9.91, 3.61, 8.05], [7.2, 9.63, 9.7], [2.77, 9.51, 10.49], [8.97, 5.59, 6.65], [1.77, 3.73, 2.0], [0.95, 10.67, 1.56], [10.35, 5.17, 2.38], [5.11, 6.89, 10.28], [5.5, 8.98, 4.44], [1.39, 0.7, 7.27], [1.72, 0.48, 4.19], [0.31, 9.02, 5.4], [0.1, 6.39, 4.74], [10.27, 0.52, 5.27], [3.26, 2.53, 5.28], [8.52, 7.1, 1.51], [10.59, 2.29, 10.56], [2.03, 1.34, 9.75], [2.04, 4.02, 9.95], [4.67, 0.82, 10.45], [10.31, 5.57, 10.53], [5.22, 3.45, 10.35], [1.37, 3.31, 7.31], [8.31, 8.52, 4.11], [4.09, 10.47, 6.06], [3.06, 1.55, 1.51], [5.29, 3.15, 2.18]]}}, "density": {"method": "The volume that VASP's r²SCAN+rVV10 gave after the learned potential's quench.", "known_error": "It was 4% from the measured density (root mean square) in 45 oxide glasses and dense films.", "g_per_cm3": 10.2}, "thermal_conductivity": {"method": "Calculated by the harmonic theory of Allen and Feldman, in r²SCAN+rVV10 without spin, by our plane-wave PAW DFT code. That relaxed the cell's atoms again at its volume, to 0.003 eV/Å, and found its force constants by perturbation theory, at 500 eV and Γ. They were interpolated to 4×4×4 wavevectors, with the long-ranged forces of the Born charges. A mode's diffusivity sums its couplings to the others by the heat flux, and we gave that sum's delta function a Gaussian's standard deviation of 1.1 meV, which is four spacings of the lower half of the modes. The modes have Bose–Einstein statistics, and the structure is frozen at every temperature. Anharmonicity, the long free paths of sound waves, any electrons' heat and a film's interfaces are left out.", "known_error": "It usually reads low, and it failed its check on films. For about 55 bulk oxide glasses at room temperature, it gave a median 0.8 of the measured value, and 0.65 to 1.1 for eight in ten. About a quarter of those were measured as diffusivities, which we multiplied by our own heat capacities. For 19 oxide and nitride films the median was 0.8 too, but that range was 0.5 to 1.6, and it predicted the changes between one laboratory's films no better than assuming none. In–Zn and In–Ga–Zn oxides read 0.45 to 0.75, and no oxide of Hf or Zr could be checked. Other temperatures are nearly unchecked, and the cold values can be much lower still, as Si₃N₄'s was at 100 K.", "at_300_k_w_per_m_k": 0.842, "along_x_y_and_z_at_300_k_w_per_m_k": [0.789, 0.857, 0.879], "by_temperature_w_per_m_k": {"100 K": 0.426, "150 K": 0.575, "200 K": 0.691, "250 K": 0.778, "300 K": 0.842, "400 K": 0.923, "500 K": 0.968, "600 K": 0.995}}, "dielectric_response": {"method": "Perturbation theory in r²SCAN+rVV10 by our DFT code, on a shifted 2×2×2 mesh, with the ions' part from the harmonic modes at Γ. One soft mode can dominate that part in a cell.", "known_error": "These weren't themselves checked against measurements. In 356 oxide cells both constants were a median 2% above those of a method in VASP, whose static constant erred by about 25% against measured oxides. That one was 1.6 to 1.8 times too high for five of nine films with much La or Zr, and only 0.4 to 0.6 of the four highest measured constants, those of Nb₂O₅, SrTa₂O₆, LaLuO₃ and a bismuth borate.", "electronic_dielectric_constant": 6.16, "static_dielectric_constant": 26.0, "mean_born_charges_e": {"Hf": 4.89, "N": -3.38, "O": -2.71}}, "notes_on_the_results": {"remarks": ["1 of the 6 melts showed Bragg peaks at first, and ended amorphous only when cooled again, faster."]}, "run_times": ["r²SCAN+rVV10 relaxation, perturbation theory with a field and Allen–Feldman sums in our DFT code (102 atoms): 1,089 s on 16 vCPUs (AMD EPYC)."]}